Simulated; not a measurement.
{"formula": "EuOs4Sb12", "space_group": "Im-3", "property": "magnetic ordering temperature, exchange couplings and magnons", "method": {"name": "r²SCAN+U (U = 5.4 eV on Eu) linear response, with a classical Monte Carlo", "program": "The DFT code and UppASD 6.0.2"}, "notes": ["The spins are turned slightly, with all the electrons free to relax, and the energy is mapped on E = −Σ J e·e over pairs of unit vectors, so a positive J favours parallel spins.", "The Curie–Weiss temperature is much rougher than an ordering temperature, and can have the wrong sign where couplings compete.", "A coupling's neighbours are the number of such pairs that an atom of its first site has, on average.", "The values leave out spin–orbit coupling.", "The remaining notes are on the crystal's structure and ground state.", "r²SCAN puts Eu's filled 4f levels too high, which narrows the gap of a compound of divalent Eu or closes it, and its volume can be 5% too small."], "caution": "Some of these results are doubtful; see the notes after them.", "structure": {"cell": {"a": 9.336}, "sites": [["Eu", "2a", 0, 0, 0], ["Os", "8c", 0.25, 0.25, 0.25], ["Sb", "24g", 0, 0.1567, 0.3409]], "relaxed_in": "r²SCAN+rVV10", "starting_structure": "a calculated one from the Materials Project"}, "values": {"curie_temperature_K": 30, "mean_field_temperature_K": 35, "curie_weiss_temperature_K": 35, "model_keeps_the_order": true, "magnon_bandwidth_meV": 3.7, "mean_spins_with_what_they_induce_μB": {"Eu": 6.33}, "chief_couplings": [{"pair": "Eu–Eu", "distance_Å": 8.09, "neighbours": 8, "J_meV": 0.51}, {"pair": "Eu–Eu", "distance_Å": 9.34, "neighbours": 6, "J_meV": 0.56}, {"pair": "Eu–Eu", "distance_Å": 13.2, "neighbours": 12, "J_meV": 0.06}, {"pair": "Eu–Eu", "distance_Å": 15.48, "neighbours": 24, "J_meV": 0.03}]}, "measured": ["The measured magnetic order is ferromagnetic, by magnetisation measurements, on a single crystal, at low temperature (Bauer et al., Journal of Physics: Condensed Matter, 2004).", "The measured Curie temperature is 9 K, by magnetisation measurements, on a single crystal (Bauer et al., Journal of Physics: Condensed Matter, 2004).", "A real order can be non-collinear, or repeat over a longer distance than any of the few arrangements that are calculated.", "Measured: Curie temperature 9 K (filled skutterudite).", "Measured: Curie-Weiss temperature 8 K (filled skutterudite)."], "ground_state": {"method": "r²SCAN+rVV10", "program": "dft", "energy_above_hull_meV_per_atom": 0, "magnetic_order": "ferromagnetic"}, "notes_on_the_results": {"notes": ["Europium's couplings are weak, so they can be sensitive to the PAW data, to the U, and to the orbitals on which that acts, which here are orthogonalised pseudo-atomic ones.", "In this calculation it is a metal. The moment on Os (0.11 μB) counts as induced, and not as a spin. Induced moments are by Hirshfeld's partitioning.", "All of one atom's couplings add up to: Eu +8.98 meV. The model fades them out between 12 and 24 Å, and each sum is of the faded ones, though the chief couplings are given whole.", "In the model this order is stable against every small turn, so no spiral, canting or other order lies lower.", "The magnons are from linear spin-wave theory without anisotropy, and the stiffness D of ħω = Dq² is 47 meV Å². That is an exchange stiffness A of 0.29 pJ/m. But the long waves depend too much on distant couplings for that to be given as a value. The higher magnons would be broadened by the electrons' spin flips.", "The response is on a k-mesh of 216 points, with a smearing of 0.1 eV.", "A metal's distant couplings converge slowly. In our test on 142 metals of up to 16 atoms, by the force theorem, a k-mesh 1.5 times as fine, with the couplings faded out by 36 Å, changed the mean-field temperature by a median 1%. It changed those stiffnesses and magnon speeds that we would give as values by a median 3%, and one in ten by over 14%, and it reversed the order's stability against small turns in 9 of the metals.", "The remaining notes are on the crystal's structure and ground state.", "The ground state's Fermi level lies about 0.8 eV below a gap of about 0.5 eV, with 2 holes between them for every 17 atoms.", "r²SCAN+rVV10 can choose the wrong magnetic order in a metal."]}, "run_times": {"this_property": ["r²SCAN+U single point (17 atoms, 32 k-points, spin-polarised, light settings): 19 s on 4 vCPUs (AMD EPYC).", "r²SCAN+U single point with exchange couplings (17 atoms, 6×6×6 k-mesh, spin-polarised): 4.2 min on 16 vCPUs (Intel Xeon).", "UppASD, classical Heisenberg Monte Carlo temperature scan with the model's ground state and spin waves (1 spin and 68 couplings per cell, supercells of some thousands of spins): 2.6 min on 2 vCPUs (Intel Xeon).", "Together these used 74 vCPU-minutes."]}}